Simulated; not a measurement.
{"layers_of": "P", "formula": "P", "series": "Only the coverage changes.", "face": "Rh(100)", "about": "Part of a network of reactions for the thermal atomic layer deposition of Rh on itself. The slab was cut from the crystal at rev-vdW-DF2's lattice (a = 3.811 Å), and is 7.6 Å thick, with its lowest 60% of atoms held. In rev-vdW-DF2 its surface energy is 14% above that of the lowest face that was tried, (111). In rev-vdW-DF2's tests of this slab with Cl, CO and an adatom, a finer k-mesh than the energies' moved an energy of adsorption by up to 0.01 eV (0.6%), a wider cell (where the site was the same) by 0.007 eV (0.4%), and more held layers by 0.02 eV (1.1%), where the percentages are of those energies' mean size.", "method": "Plane-wave PAW DFT in our DFT code. rev-vdW-DF2 made the structures and vibrations, from starts that learned potentials proposed, and r²SCAN+rVV10, optB88-vdW and RPBE are single points on those structures. optB88-vdW is close kin to rev-vdW-DF2, so their agreement shows little. RPBE has no dispersion, so it binds large fragments too weakly, to the slab and to each other. A star marks what is adsorbed. Energies are electronic, with no zero-point energy unless they say so. PET-MAD ran with D3 dispersion. The slab is Rh80, with its lowest 48 atoms held, in a cell of 1.16 nm² by 22.5 Å, with a dipole correction. Its k-mesh is 2×2 shifted for structures and 3×3 for energies, which are extrapolated from a Gaussian smearing of 0.2 eV. Each energy had a search for lower electronic states. rev-vdW-DF2's also tested for a magnet, and the other methods have spin only where it found one. Each layer is the lowest that was found with every copy whole and touching the slab, and with no atom of the slab over about 1.8 Å from its site. It has to repeat with the cell, so an order that doesn't fit is missed. Copies may not come within bonding distance, of about 1.25 single bonds, except by metal, Si or B atoms, or as bare P. Nothing here tests a layer against breaking up, or against a compound of the film.", "known_errors": ["Against 9 binding energies of H, O and small molecules on Ru, Rh and Ir, derived from measurements, the mean absolute error was 0.33 eV (29% of the mean size) in rev-vdW-DF2, 0.49 (43%) in r²SCAN+rVV10, 0.33 (29%) in optB88-vdW and 0.29 (25%) in RPBE. In rev-vdW-DF2, all of them were too strong. RPBE's error is mostly that of NH₃ and two alkanes, which it binds too weakly or not at all. In rev-vdW-DF2, 7 differences between them of over 0.2 eV (0.61 on average) were 25% off, and 100% had the right sign. So rev-vdW-DF2 missed our pass mark (0.2 eV and 25%, with differences under 50% off and 85% right in sign). Trends between faces are barely tested. No measured case had a halogen, a precursor or a large ligand, or was on Mo or a compound.", "Against the 7 densest layers seen in vacuum on Ru and Rh, the mean absolute error was 0.10 of a layer (17% of the mean size) in rev-vdW-DF2, 0.14 (23%) in r²SCAN+rVV10, 0.10 (17%) in optB88-vdW and 0.08 (14%) in RPBE. Ours end where one more molecule binds by under 30 kT, partly at assumed temperatures, and Cl's and Br's were 56% and 31% too dense in rev-vdW-DF2, though slow sticking may limit the measured ones. Against 2 measured falls of binding with coverage on Ru, the mean absolute error was 0.18 eV (41% of the mean size) in rev-vdW-DF2, 0.15 (34%) in r²SCAN+rVV10, 0.18 (40%) in optB88-vdW and 0.07 (16%) in RPBE. So rev-vdW-DF2 met our pass mark (20% in the layers, and 0.2 eV and 50% in the falls). No measured case was of a large ligand, or on Mo or a compound.", "For 42 random fragments and faces, a search twice as long from another seed differed by 0.010 eV a copy on average over 216 counts (4% of their mean change with coverage), and 0.24 at worst, where no atom of the slab had moved by over 0.8 Å. Where one had, it was 0.037 eV a copy on average over 69 counts (11% of their mean change with coverage), and 0.23 at worst.", "In 54 random cases with no spin in the narrower cells, VASP's r²SCAN+rVV10 gave the changes in a copy's mean energy with coverage within 0.011 eV of this program's on average (2.4% of their mean size), and 0.05 eV at worst."], "search": "At each count the learned potential PET-MAD began 64 to 80 relaxations, of ordered and random arrangements and of changes to the lowest. Another learned potential also ranked the lowest, with short anneals. DFT relaxed up to 4 of each count, and a lower one may exist.", "reaction": "PH3(g) → P* + 1.5 H2(g)", "how_to_read": "A further copy's energy is the mean for those added since the row before. Structures have z from the clean slab's highest atom. Only the last listed copy vibrates, with everything else still, and it needn't be a typical one.", "clean_face_in_rev-vdW-DF2": {"sides_Å": [[10.78, 0.0], [0.0, 10.78]], "repeats_of_its_smallest_cell": 16, "work_function_eV": 5.37, "highest_atoms_Å": "Rh 1.35 1.35 -1.82; Rh 1.35 4.04 -1.82; Rh 1.35 6.74 -1.82; Rh 1.35 9.43 -1.82; Rh 4.04 1.35 -1.82; Rh 4.04 4.04 -1.82; Rh 4.04 6.74 -1.82; Rh 4.04 9.43 -1.82; Rh 6.74 1.35 -1.82; Rh 6.74 4.04 -1.82; Rh 6.74 6.74 -1.82; Rh 6.74 9.43 -1.82; Rh 9.43 1.35 -1.82; Rh 9.43 4.04 -1.82; Rh 9.43 6.74 -1.82; Rh 9.43 9.43 -1.82; Rh 0.00 0.00 0.00; Rh 0.00 2.70 0.00; Rh 0.00 5.39 0.00; Rh 0.00 8.09 0.00; Rh 2.70 0.00 0.00; Rh 2.70 2.70 0.00; Rh 2.70 5.39 0.00; Rh 2.70 8.09 0.00; Rh 5.39 0.00 0.00; Rh 5.39 2.70 0.00; Rh 5.39 5.39 0.00; Rh 5.39 8.09 0.00; Rh 8.09 0.00 0.00; Rh 8.09 2.69 0.00; Rh 8.08 5.39 0.00; Rh 8.09 8.09 0.00"}, "layers": [{"copies": 1, "per_nm²": 0.9, "each_further_copy_eV": {"rev-vdW-DF2": -2.98, "r²SCAN+rVV10": -3.22, "optB88-vdW": -2.86, "RPBE": -2.5, "range": "0.72 eV, 25% of their mean size (0.36 eV without RPBE)", "signs": "agree"}, "in_rev-vdW-DF2": {"copies_by_their_bonds": {"P to 4 Rh": 1}, "bonds_to_the_slab_Å": {"P–Rh": "2.30"}, "mean_bader_charge_e": 0.06, "work_function_eV": 5.39, "largest_move_of_a_slab_atom_Å": 0.1, "the_last_copy's_wavenumbers_cm-1": "269 274 274", "structure_Å": "P 9.43 6.74 1.29"}}, {"copies": 3, "per_nm²": 2.6, "each_further_copy_eV": {"rev-vdW-DF2": -2.98, "r²SCAN+rVV10": -3.22, "optB88-vdW": -2.85, "RPBE": -2.47, "range": "0.75 eV, 26% of their mean size (0.37 eV without RPBE)", "signs": "agree"}, "mean_of_all_copies_eV": {"rev-vdW-DF2": -2.98, "r²SCAN+rVV10": -3.22, "optB88-vdW": -2.85, "RPBE": -2.48}, "in_rev-vdW-DF2": {"copies_by_their_bonds": {"P to 4 Rh": 3}, "bonds_to_the_slab_Å": {"P–Rh": "2.30"}, "to_the_nearest_other_copy_Å": "5.39", "mean_bader_charge_e": 0.07, "work_function_eV": 5.42, "largest_move_of_a_slab_atom_Å": 0.08, "the_last_copy's_wavenumbers_cm-1": "272 274 277", "structure_Å": "P 9.43 6.74 1.31; P 4.04 6.74 1.28; P 9.43 1.35 1.28"}}, {"copies": 6, "per_nm²": 5.2, "each_further_copy_eV": {"rev-vdW-DF2": -2.83, "r²SCAN+rVV10": -3.03, "optB88-vdW": -2.7, "RPBE": -2.3, "range": "0.73 eV, 27% of their mean size (0.33 eV without RPBE)", "signs": "agree"}, "mean_of_all_copies_eV": {"rev-vdW-DF2": -2.9, "r²SCAN+rVV10": -3.12, "optB88-vdW": -2.77, "RPBE": -2.39}, "in_rev-vdW-DF2": {"copies_by_their_bonds": {"P to 4 Rh": 6}, "bonds_to_the_slab_Å": {"P–Rh": "2.29 to 2.32"}, "to_the_nearest_other_copy_Å": "3.88", "mean_bader_charge_e": 0.1, "work_function_eV": 5.33, "largest_move_of_a_slab_atom_Å": 0.14, "the_last_copy's_wavenumbers_cm-1": "270 275 288", "structure_Å": "P 9.43 6.74 1.42; P 4.04 6.74 1.42; P 1.35 3.94 1.35; P 6.74 3.94 1.35; P 6.74 9.53 1.35; P 1.35 9.53 1.35"}}, {"copies": 7, "per_nm²": 6.0, "each_further_copy_eV": {"rev-vdW-DF2": -2.69, "r²SCAN+rVV10": -2.87, "optB88-vdW": -2.56, "RPBE": -2.15, "range": "0.72 eV, 28% of their mean size (0.31 eV without RPBE)", "signs": "agree"}, "mean_of_all_copies_eV": {"rev-vdW-DF2": -2.87, "r²SCAN+rVV10": -3.09, "optB88-vdW": -2.74, "RPBE": -2.36}, "in_rev-vdW-DF2": {"copies_by_their_bonds": {"P to 4 Rh": 7}, "bonds_to_the_slab_Å": {"P–Rh": "2.29 to 2.33"}, "to_the_nearest_other_copy_Å": "3.81 to 3.88", "mean_bader_charge_e": 0.11, "work_function_eV": 5.28, "largest_move_of_a_slab_atom_Å": 0.14, "the_last_copy's_wavenumbers_cm-1": "278 280 288", "structure_Å": "P 9.48 9.38 1.38; P 3.99 9.38 1.38; P 3.99 4.09 1.38; P 1.35 1.35 1.41; P 9.48 4.09 1.38; P 6.74 6.74 1.41; P 6.74 1.34 1.41"}}, {"copies": 9, "per_nm²": 7.7, "each_further_copy_eV": {"rev-vdW-DF2": -1.65, "r²SCAN+rVV10": -1.68, "optB88-vdW": -1.5, "RPBE": -1.13, "range": "0.55 eV, 37% of their mean size (0.18 eV without RPBE)", "signs": "agree"}, "mean_of_all_copies_eV": {"rev-vdW-DF2": -2.6, "r²SCAN+rVV10": -2.77, "optB88-vdW": -2.47, "RPBE": -2.08}, "in_rev-vdW-DF2": {"copies_by_their_bonds": {"P to 4 Rh": 9}, "bonds_to_the_slab_Å": {"P–Rh": "2.28 to 2.39"}, "to_the_nearest_other_copy_Å": "2.86 to 3.71", "mean_bader_charge_e": 0.13, "work_function_eV": 5.29, "largest_move_of_a_slab_atom_Å": 0.22, "the_last_copy's_wavenumbers_cm-1": "223 223 291", "structure_Å": "P 6.89 4.04 1.47; P 9.43 1.33 1.41; P 9.43 6.75 1.41; P 1.19 4.04 1.47; P 4.04 6.89 1.47; P 4.04 1.19 1.47; P 6.75 9.43 1.41; P 1.33 9.43 1.41; P 4.04 4.04 1.66"}}, {"copies": 10, "per_nm²": 8.6, "each_further_copy_eV": {"rev-vdW-DF2": -0.51, "r²SCAN+rVV10": -0.39, "optB88-vdW": -0.36, "RPBE": 0.0, "range": "0.51 eV, 162% of their mean size (0.15 eV without RPBE)", "signs": "too near zero to tell"}, "mean_of_all_copies_eV": {"rev-vdW-DF2": -2.39, "r²SCAN+rVV10": -2.54, "optB88-vdW": -2.26, "RPBE": -1.88}, "in_rev-vdW-DF2": {"copies_by_their_bonds": {"P to 4 Rh": 10}, "bonds_to_the_slab_Å": {"P–Rh": "2.25 to 2.50"}, "to_the_nearest_other_copy_Å": "2.83 to 3.58", "mean_bader_charge_e": 0.14, "work_function_eV": 5.34, "largest_move_of_a_slab_atom_Å": 0.3, "the_last_copy's_wavenumbers_cm-1": "277 282 293", "structure_Å": "P 6.56 9.61 1.56; P 1.50 9.44 1.47; P 6.73 3.89 1.47; P 1.36 4.03 1.40; P 3.89 6.73 1.47; P 9.44 1.50 1.47; P 6.72 6.72 1.67; P 9.61 6.56 1.56; P 9.45 9.45 1.67; P 4.03 1.36 1.40"}}, {"copies": 12, "per_nm²": 10.3, "each_further_copy_eV": {"rev-vdW-DF2": -0.4, "r²SCAN+rVV10": -0.24, "optB88-vdW": -0.26, "RPBE": 0.13, "range": "0.53 eV, 206% of their mean size (0.16 eV without RPBE)", "signs": "differ, but only by RPBE's"}, "mean_of_all_copies_eV": {"rev-vdW-DF2": -2.06, "r²SCAN+rVV10": -2.15, "optB88-vdW": -1.93, "RPBE": -1.54}, "in_rev-vdW-DF2": {"copies_by_their_bonds": {"P to 4 Rh": 12}, "bonds_to_the_slab_Å": {"P–Rh": "2.28 to 2.50"}, "to_the_nearest_other_copy_Å": "2.87", "mean_bader_charge_e": 0.14, "work_function_eV": 5.5, "largest_move_of_a_slab_atom_Å": 0.27, "the_last_copy's_wavenumbers_cm-1": "227 253 299", "structure_Å": "P 6.74 -1.35 1.68; P 1.35 4.04 1.68; P 9.60 9.26 1.56; P 4.04 6.74 1.68; P 1.52 1.18 1.56; P 1.18 6.91 1.56; P 6.57 1.52 1.56; P 4.21 3.87 1.56; P 9.43 1.35 1.68; P 9.26 4.21 1.56; P 6.91 6.57 1.56; P 3.87 9.60 1.56"}}, {"copies": 16, "per_nm²": 13.8, "each_further_copy_eV": {"rev-vdW-DF2": 0.06, "r²SCAN+rVV10": 0.19, "optB88-vdW": 0.32, "RPBE": 0.59, "range": "0.53 eV, 183% of their mean size (0.26 eV without RPBE)", "signs": "agree"}, "mean_of_all_copies_eV": {"rev-vdW-DF2": -1.53, "r²SCAN+rVV10": -1.57, "optB88-vdW": -1.36, "RPBE": -1.01}, "in_rev-vdW-DF2": {"copies_by_their_bonds": {"P to 4 Rh": 16}, "bonds_to_the_slab_Å": {"P–Rh": "2.42"}, "to_the_nearest_other_copy_Å": "2.69 to 2.70", "contacts_of_bonding_length_between_copies": {"P–P": 32}, "mean_bader_charge_e": 0.12, "work_function_eV": 5.48, "largest_move_of_a_slab_atom_Å": 0.19, "the_last_copy's_wavenumbers_cm-1": "232 233 278", "structure_Å": "P 1.35 1.35 1.67; P 9.43 9.43 1.67; P 6.74 1.35 1.67; P 1.35 4.04 1.67; P 6.74 4.04 1.67; P 1.35 9.43 1.67; P 6.74 9.43 1.67; P 9.43 6.74 1.67; P 4.04 1.35 1.67; P 4.04 4.04 1.67; P 6.74 6.74 1.67; P 1.35 6.74 1.67; P 4.04 9.43 1.67; P 4.04 6.74 1.67; P 9.43 1.35 1.67; P 9.43 4.04 1.67"}}, {"copies": 17, "per_nm²": 14.6, "each_further_copy_eV": {"rev-vdW-DF2": 1.1, "r²SCAN+rVV10": 1.12, "optB88-vdW": 1.26, "RPBE": 1.42, "range": "0.32 eV, 26% of their mean size (0.16 eV without RPBE)", "signs": "agree"}, "mean_of_all_copies_eV": {"rev-vdW-DF2": -1.38, "r²SCAN+rVV10": -1.41, "optB88-vdW": -1.21, "RPBE": -0.87}, "in_rev-vdW-DF2": {"copies_by_their_bonds": {"P to 4 Rh": 16, "P to 1 Rh": 1}, "bonds_to_the_slab_Å": {"P–Rh": "2.37 to 2.60"}, "to_the_nearest_other_copy_Å": "2.36 to 2.68", "contacts_of_bonding_length_between_copies": {"P–P": 32}, "mean_bader_charge_e": 0.11, "work_function_eV": 5.18, "largest_move_of_a_slab_atom_Å": 0.26, "the_last_copy_is_bonded": "P to 1 Rh", "the_last_copy's_wavenumbers_cm-1": "180 180 254", "structure_Å": "P 1.35 1.35 1.66; P 9.43 9.43 1.66; P 6.75 1.34 1.69; P 1.34 4.03 1.69; P 6.83 3.95 1.66; P 1.35 9.43 1.66; P 6.75 9.44 1.69; P 9.44 6.75 1.69; P 4.03 1.34 1.69; P 3.95 3.95 1.66; P 6.83 6.83 1.66; P 1.34 6.75 1.69; P 4.03 9.44 1.69; P 3.95 6.83 1.66; P 9.43 1.35 1.66; P 9.44 4.03 1.69; P 5.39 5.39 2.86"}}, {"copies": 19, "per_nm²": 16.3, "each_further_copy_eV": {"rev-vdW-DF2": 0.8, "r²SCAN+rVV10": 0.86, "optB88-vdW": 0.91, "RPBE": 1.13, "range": "0.33 eV, 36% of their mean size (0.11 eV without RPBE)", "signs": "agree"}, "mean_of_all_copies_eV": {"rev-vdW-DF2": -1.15, "r²SCAN+rVV10": -1.17, "optB88-vdW": -0.99, "RPBE": -0.66}, "in_rev-vdW-DF2": {"copies_by_their_bonds": {"P to 4 Rh": 16, "P to 1 Rh": 3}, "bonds_to_the_slab_Å": {"P–Rh": "2.33 to 2.96"}, "to_the_nearest_other_copy_Å": "2.26 to 2.61", "contacts_of_bonding_length_between_copies": {"P–P": 36}, "mean_bader_charge_e": 0.09, "work_function_eV": 4.88, "largest_move_of_a_slab_atom_Å": 0.35, "the_last_copy_is_bonded": "P to 4 Rh", "the_last_copy's_wavenumbers_cm-1": "196 278 284", "structure_Å": "P 6.74 6.71 1.66; P 9.30 1.25 1.74; P 9.34 6.67 1.69; P 4.11 1.39 1.65; P 4.06 6.70 1.69; P 10.82 8.13 2.95; P 2.59 10.78 3.05; P 6.74 4.07 1.66; P 1.37 9.43 1.67; P 10.82 2.65 2.95; P 9.34 4.11 1.69; P 4.06 4.08 1.69; P 1.46 6.61 1.75; P 1.37 1.35 1.67; P 1.46 4.17 1.75; P 9.30 9.53 1.74; P 6.75 1.34 1.69; P 6.75 9.44 1.69; P 4.11 9.39 1.65"}}], "denser_layers": "The search stopped once further copies bound over 3.5 eV more weakly than a lone one on PET-MAD. Beyond 16 in the cell further copies bind over 3.5 eV more weakly than a lone one in rev-vdW-DF2, so those rows are forced packings. A real layer may saturate well before that.", "whether_the_methods_agree_on_further_copies": {"margin_eV": 0.05, "on_each_member's_sign": {"agree": 8, "disagree": 1, "too_close_to_tell": 1}, "on_each_pair's_order": {"agree": 44, "disagree": 0, "too_close_to_tell": 1}}, "run_times": ["a search for a fragment's layers with the learned potential PET-MAD (99 atoms): 1,128 s on 16 vCPUs (AMD EPYC).", "anneals by molecular dynamics, and relaxations with a learned potential, and not DFT, 10 runs (81 to 99 atoms): 86 to 164 s each on one shared H100.", "relaxations with a learned potential, and not DFT, 10 runs (81 to 99 atoms): 1 to 4 s each on one shared H100.", "rev-vdW-DF2 relaxation of a slab in our DFT code, 35 runs (80 to 99 atoms): 45 to 359 s each on 16 vCPUs (AMD EPYC, Intel Xeon).", "rev-vdW-DF2 single point on a slab in our DFT code, with a search for lower electronic states, 12 runs (80 to 99 atoms): 26 to 1,294 s each on 16 vCPUs (AMD EPYC, Intel Xeon).", "r²SCAN+rVV10 single point on a slab in our DFT code, with a search for lower electronic states, 11 runs (80 to 99 atoms): 132 to 677 s each on 16 vCPUs (AMD EPYC, Intel Xeon).", "optB88-vdW single point on a slab in our DFT code, with a search for lower electronic states, 11 runs (80 to 99 atoms): 55 to 200 s each on 16 vCPUs (AMD EPYC, Intel Xeon).", "RPBE single point on a slab in our DFT code, with a search for lower electronic states, 11 runs (80 to 99 atoms): 41 to 167 s each on 16 vCPUs (AMD EPYC, Intel Xeon).", "rev-vdW-DF2 force constants of an adsorbate by finite differences in our DFT code, 10 runs (81 to 99 atoms): 112 to 350 s each on 16 vCPUs (AMD EPYC, Intel Xeon)."]}